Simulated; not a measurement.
{"formula": "LiTa6O15", "space_group": "Pmc2_1", "property": "Bader charges", "method": {"name": "r²SCAN, with Bader's analysis of the density", "program": "our DFT code", "known_error": "In our tests on over 100 crystals, our DFT code's and VASP's mean charges of an element differed by 0.01 e in the median, and by about 0.3 e at most, in perchlorates, where our DFT code's match a calculation with all the electrons."}, "notes": ["Sites are numbered by element in the order of the structure's list, and are given only where an element's atoms differ by 0.05 e or more.", "A Bader charge is not an oxidation state: in a salt it's usually smaller, and in an alloy it also counts how the atoms share the space.", "Our own script averages the atoms' charges, and gives any maximum of the density on a bond between two like atoms of a non-metal or metalloid to those atoms.", "Electrons between the atoms, as in an electride, count as an atom's unless the density has a maximum there.", "The values leave out spin–orbit coupling."], "caution": "The crystal's structure or ground state is in some doubt; see the notes after the results.", "values": {"mean_charges_e": {"Li": 0.91, "Ta": 2.97, "O": -1.25}, "charges_of_unlike_sites_e": {"Ta1": 3.08, "Ta2": 3.08, "Ta3": 3.09, "Ta4": 3.05, "Ta5": 3.08, "Ta6": 2.42, "O1": -1.28, "O2": -1.21, "O3": -1.22, "O4": -1.2, "O5": -1.28, "O6": -1.22, "O7": -1.28, "O8": -1.27, "O9": -1.34, "O10": -1.21, "O11": -1.19, "O12": -1.19, "O13": -1.26, "O14": -1.26, "O15": -1.29}, "mean_basin_volumes_Å3": {"Li": 3.5, "Ta": 10.7, "O": 14.8}}, "structure": {"cell": {"a": 3.861, "b": 8.984, "c": 16.851}, "sites": [["Li", "2a", 0, 0.1542, 0.0208], ["Ta", "2b", 0.5, 0.0486, 0.1362], ["Ta", "2b", 0.5, 0.1843, 0.8255], ["Ta", "2b", 0.5, 0.1866, 0.4428], ["Ta", "2b", 0.5, 0.3157, 0.6321], ["Ta", "2b", 0.5, 0.3967, 0.0131], ["Ta", "2b", 0.5, 0.3991, 0.2521], ["O", "2a", 0, 0.0526, 0.1258], ["O", "2a", 0, 0.1882, 0.4429], ["O", "2a", 0, 0.1776, 0.8196], ["O", "2a", 0, 0.315, 0.6344], ["O", "2a", 0, 0.3769, 0.0193], ["O", "2b", 0.5, 0.004, 0.8892], ["O", "2b", 0.5, 0.1299, 0.5579], ["O", "2b", 0.5, 0.1278, 0.7072], ["O", "2b", 0.5, 0.1807, 0.0442], ["O", "2b", 0.5, 0.1986, 0.2159], ["O", "2b", 0.5, 0.3352, 0.9053], ["O", "2b", 0.5, 0.3386, 0.3572], ["O", "2b", 0.5, 0.3861, 0.5141], ["O", "2b", 0.5, 0.3862, 0.7528], ["O", "2b", 0.5, 0.4526, 0.135]], "relaxed_in": "r²SCAN", "starting_structure": "a calculated one from the Materials Project"}, "ground_state": {"method": "r²SCAN", "program": "our DFT code", "energy_above_hull_meV_per_atom": 91, "magnetic_order": "none"}, "notes_on_the_results": {"notes": ["The remaining notes are on the crystal's structure and ground state.", "The crystal's relaxation moved far from the starting structure."]}, "run_times": {"this_property": ["Our DFT code, r²SCAN single point with Bader charges (44 atoms, 144 k-points): 82 s on 16 vCPUs (AMD EPYC)."]}}